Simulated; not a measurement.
{"formula": "Ba2CuF7", "space_group": "C2/c", "property": "band gap under pressure", "method": {"name": "r²SCAN, from cells of slightly less and more volume with the shape and atoms relaxed, at 0 K", "program": "dft", "known_error": "In our tests of r²SCAN on nine mostly stiff crystals without moments, the gap's dE/d ln V was on average 1.0 eV from the measured one and its dE/dP 7 meV per GPa, though a soft crystal's error per GPa can be many times that."}, "notes": ["The remaining notes are on the crystal's structure and ground state.", "In our tests on oxides and fluorides of Cu or Ag that is beyond divalent, the gap in r²SCAN was typically 45 to 65% narrower than HSE06's, which may itself be too wide."], "caution": "Some of these results are doubtful; see the notes after them.", "structure": {"cell": {"a": 12.308, "b": 8.178, "c": 8.421, "beta": 131.87}, "sites": [["Ba", "8f", 0.1698, 0.0886, 0.0845], ["Cu", "4e", 0, 0.3724, 0.25], ["F", "4e", 0, 0.1081, 0.25], ["F", "8f", 0.0814, 0.3783, 0.14], ["F", "8f", 0.1308, 0.1762, 0.7474], ["F", "8f", 0.1779, 0.3977, 0.4998]], "relaxed_in": "r²SCAN", "starting_structure": "a calculated one from the Alexandria database"}, "values": {"gap_slope_with_pressure_meV_per_GPa": 5.0, "gap_slope_with_log_volume_eV": -0.24, "least_direct_gap_slope_with_log_volume_eV": -0.24, "hydrostatic_bulk_modulus_GPa": 48.1}, "ground_state": {"method": "r²SCAN", "program": "dft", "energy_above_hull_meV_per_atom": 121, "band_gap_eV": 1.05, "magnetic_order": "none"}, "notes_on_the_results": {"notes": ["With 2% less and more volume (steps of 0.02 in ln V), and the shape and atoms relaxed, the pressure changes by +1.01 and −0.91 GPa, which is a bulk modulus of 48.1 GPa. Each 1% of volume changes a by 0.45%, b by 0.39% and c by 0.35%, and the angles too.", "The r²SCAN gap changes by +6 meV when squeezed and by −4 meV when stretched, so dE/d ln V is −0.24 eV and dE/dP is 5.0 meV per GPa.", "The least direct gap changes by +6 meV when squeezed and by −4 meV when stretched, so its dE/d ln V is −0.24 eV and its dE/dP is 5.1 meV per GPa.", "A slope of under 1 eV in the volume is within the method's error, so even its sign is unsure."]}, "run_times": {"this_property": ["r²SCAN relaxation in a fixed cell, 7 runs (20 atoms, 5×5×5 k-mesh): from 15 s (1 step) to 34 s (5 steps) on 16 vCPUs (AMD EPYC), summing to 2.8 min.", "r²SCAN single point with band energies, 2 runs (20 atoms, bands at 26 k-points): 8 s (3×3×3 k-mesh) and 10 s (32 k-points) on 16 vCPUs (AMD EPYC).", "r²SCAN single point with band energies (20 atoms, 3×3×3 k-mesh, bands at 26 k-points): 24 s on 4 vCPUs (AMD EPYC).", "Together these used 51 vCPU-minutes."]}}